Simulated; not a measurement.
{"formula": "CsTmCdBr6", "space_group": "P312", "property": "relaxed structure and formation energy", "method": {"name": "r²SCAN+rVV10", "program": "our DFT code"}, "notes": ["A learned potential took the relaxation's first steps, and DFT finished it. No distortion of lower symmetry was looked for, except any that an order of spins or orbitals brings, so the crystal may be unstable against one.", "The hull is built from a list of measured and predicted phases of these elements, in the same method. Most of those were relaxed by a learned potential and then loosely by DFT, which in a few left the potential's cell as it was.", "Our list of phases has no other structure of this formula, so none was compared.", "Tm is calculated as trivalent, with its 4f electrons held in the core, so their moment and levels are left out. Its PAW file is pslibrary's, regenerated with an added f projector that was set by agreement with VASP.", "Holding 4f in the core leaves false steps in formation energy from one lanthanide to the next. The energy above the hull mostly cancels these steps. A frozen 4f shell overstates the lanthanides' contraction. In our r²SCAN tests against measured cells, insulators' volumes were typically 2% too large with Pr or Nd and 1 to 2% too small with Dy to Tm, against 0.5% too large with Y, La or Lu. Tm's empty 4f level may really lie below the conduction band, and narrow the gap.", "The gap in r²SCAN+rVV10 is usually too narrow, unless a real 4f level lies inside it."], "structure": {"cell": {"a": 7.1, "c": 8.046}, "sites": [["Cs", "1a", 0, 0, 0], ["Tm", "1d", "1/3", "2/3", 0.5], ["Cd", "1f", "2/3", "1/3", 0.5], ["Br", "6l", 0.0023, 0.3695, 0.6992]], "relaxed_in": "r²SCAN+rVV10", "before_relaxation": {"source": "a calculated one from the Alexandria database", "space_group": "P312", "cell": {"a": 7.286, "c": 8.151}, "sites": [["Cs", "1a", 0, 0, 0], ["Tm", "1d", "1/3", "2/3", 0.5], ["Cd", "1f", "2/3", "1/3", 0.5], ["Br", "6l", 0.0042, 0.3795, 0.6992]]}}, "values": {"formation_energy_eV_per_atom": -1.745, "energy_above_hull_meV_per_atom": 46, "band_gap_eV": 4.03, "gap_is_direct": true, "least_direct_gap_eV": 4.03, "density_g_per_cm3": 4.22, "volume_Å3_per_atom": 39.03, "magnetic_order_without_4f_moments": "none", "dimensions_of_bonding": 3, "is_polar": false, "nearest_neighbours_Å": {"Tm–Br": 2.75, "Cd–Br": 2.78, "Cs–Br": 3.56}, "neighbours": {"Cs": "6 Br at 3.56 Å [CsBr₆ octahedron, angles 79 to 101°]", "Tm": "6 Br at 2.75 Å [TmBr₆ octahedron, angles 85 to 97°]", "Cd": "6 Br at 2.78 Å [CdBr₆ octahedron, angles 84 to 97°]", "Br": "1 Tm at 2.75 Å, 1 Cd at 2.78 Å and 1 Cs at 3.56 Å"}, "lowest_mixture_of_other_formulas": [{"formula": "Cs3Tm2Br9", "space_group": "R-3c", "share_of_atoms": 0.518, "formation_energy_eV_per_atom": -2.173, "structure_is_by_analogy": true}, {"formula": "CdBr2", "space_group": "P6_3mc", "share_of_atoms": 0.333, "formation_energy_eV_per_atom": -1.048, "structure_is_from": "the Materials Project"}, {"formula": "TmBr3", "space_group": "C2/m", "share_of_atoms": 0.148, "formation_energy_eV_per_atom": -2.126, "structure_is_by_analogy": true}], "energy_above_that_mixture_meV_per_atom": 46}, "notes_on_the_results": {"notes": ["Through its 6 Br, Tm shares edges with 3 Cd. Through its 6 Br, Cd shares edges with 3 Tm. That count leaves out Cs.", "The formation energy is relative to bcc Cs, hcp Tm (taken without spin, though weak 5d moments would lower that metal by about 25 meV per atom in r²SCAN with 4f frozen), hcp Cd and solid Br₂.", "No moments survive from a start with parallel spins.", "The band gap is direct, at Γ. The valence bands are as high at a point near k = (0, 0, 0.13), to within 0.01 eV. Here k is in the reciprocal axes of the conventional cell."], "on_the_method": {"known_error": "On compounds with a large volume per atom in our tests, it missed measured formation enthalpies by 0.06 eV per atom and volumes by 1.7% on average. Its competing phases and elements may have used any of our builds. Put on one zero, their energies agreed within 0.13 meV per atom in nine of ten, but about one magnetic run in fifty ended in another state."}}, "run_times": {"relaxation_and_ground_state": ["The learned potential PET-OMat, first guess at the structure, which DFT may not use (9 atoms): 8 s on 4 vCPUs (AMD EPYC).", "Our DFT code, r²SCAN+rVV10 single point (9 atoms, 48 k-points, spin-polarised): 25 s on 4 vCPUs (Intel Xeon).", "Our DFT code, r²SCAN+rVV10 relaxation (9 atoms, 48 k-points, 8 steps): 45 s on 4 vCPUs (Intel Xeon).", "Our DFT code, r²SCAN+rVV10 relaxation (9 atoms, 150 k-points, 2 steps): 11 s on 16 vCPUs (Intel Xeon).", "Our DFT code, r²SCAN+rVV10 single point with band energies, 2 runs (9 atoms, 48 k-points): 13 s (bands at 9 k-points) and 32 s (bands at 38 k-points) on 4 vCPUs (Intel Xeon).", "Together these used 11 vCPU-minutes."]}}